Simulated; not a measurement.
{"formula": "Cu2NiPS4", "space_group": "I-4", "property": "effective masses", "method": {"name": "r²SCAN without spin–orbit coupling or phonons, as the bare bands' conductivity masses, averaged over each edge's carriers at 300 K", "program": "The DFT code and BoltzTraP2 26.3.1"}, "notes": ["A carrier's mass is the harmonic mean over directions.", "The distance to the next band is the least at one k-point, among the states within 0.1 eV of the edge.", "The masses are averaged over magnetic domains.", "The moments are held in their order, which a real crystal may have lost at 300 K. Another order, even of nearly the same energy, can halve or double a heavy mass.", "The remaining notes are on the crystal's structure and ground state.", "r²SCAN can choose the wrong magnetic order, or give one to a crystal that really has none."], "caution": "Some of these results are doubtful; see the notes after them.", "structure": {"cell": {"a": 5.133, "c": 10.296}, "sites": [["Cu", "2a", 0, 0, 0], ["Cu", "2c", 0, 0.5, 0.25], ["Ni", "2b", 0, 0, 0.5], ["P", "2d", 0, 0.5, 0.75], ["S", "8g", 0.2298, 0.2611, 0.629]], "relaxed_in": "r²SCAN", "starting_structure": "a calculated one from the Alexandria database"}, "values": {"electron_mass_mₑ": 3.1, "electron_masses_by_direction_mₑ": {"in the ab plane": 4.9, "along c": 1.8}, "electron_density_of_states_mass_mₑ": 6.2, "effective_density_of_conduction_states_at_300_K_per_cm3": 3.9e+20, "distance_to_the_next_conduction_band_of_its_spin_eV": 0.64, "hole_mass_mₑ": 0.75, "hole_masses_by_direction_mₑ": {"in the ab plane": 0.73, "along c": 0.79}, "hole_density_of_states_mass_mₑ": 0.73, "effective_density_of_valence_states_at_300_K_per_cm3": 1.6e+19, "distance_to_the_next_valence_band_of_its_spin_eV": 0.15}, "ground_state": {"method": "r²SCAN", "program": "dft", "energy_above_hull_meV_per_atom": 82, "magnetic_order": "antiferromagnetic"}, "notes_on_the_results": {"notes": ["The gap of these bands, 0.21 eV, is well under HSE06's, 1.42, but HSE06 can overstate the gaps of such compounds, so either may be the nearer.", "The real crystal may be a metal, without these band edges.", "The magnetic cell is twice as large as the crystal's primitive cell. That folds the bands, so the next band can be the same one, brought from another wavevector.", "The remaining notes are on the crystal's structure and ground state.", "In its magnetic order, a distortion strains the crystal by up to 2.8% and shifts atoms by up to 0.04 Å, which is averaged out in the structure that is given.", "Calculated moments can open a gap as narrow as this crystal's in one that is really a metal, as r²SCAN's do in TaSe₂, though a real gap may also be wider."], "on_the_method": {"known_error": "We have no test on magnets or on bands as narrow as its electrons', whose masses depend strongly on the functional, and whose real carriers often hop as small polarons."}}, "run_times": {"this_property": ["r²SCAN single point with band energies, 6 runs (16 atoms, 144 k-points, spin-polarised): from 30 s (bands at 63 k-points) to 1.7 min (bands at 320 k-points) on 16 vCPUs (AMD EPYC), summing to 6.9 min.", "BoltzTraP2, band interpolation and Boltzmann transport (16 atoms, 10 bands, 645 irreducible k-points): 33 s on 4 vCPUs (AMD EPYC).", "Together these used 1.9 vCPU-hours."]}}